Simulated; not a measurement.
{"formula": "Ba3ZnTiWO9", "space_group": "P6_3mc", "property": "relaxed structure and formation energy", "method": {"name": "r²SCAN", "program": "dft", "known_error": "On oxides and halides in our tests, it missed measured formation enthalpies by 0.07 eV per atom and volumes by 1% on average. Its competing phases and elements may have used any of our builds. Put on one zero, their energies agreed within 0.13 meV per atom in nine of ten, but about one magnetic run in fifty ended in another state."}, "notes": ["A learned potential took the relaxation's first steps, and DFT finished it. No distortion of lower symmetry was looked for, except any that an order of spins or orbitals brings, so the crystal may be unstable against one.", "The values with spin–orbit coupling rest on a further run, with no atom moved. All the others leave it out.", "The hull is built from a list of measured and predicted phases of these elements, in the same method. Most of those were relaxed by a learned potential and then loosely by DFT, which in a few left the potential's cell as it was.", "In our tests the cohesive energies of 22 transition metals missed by 0.4 eV per atom on average, and a compound carries its elements' errors in proportion.", "A label such as Ba1 counts that element's sites, in the structure's order.", "Our list of phases has no other structure of this formula, so none was compared.", "The relaxed crystal is itself among the listed phases, one from the Materials Project.", "In a wide-gap oxide of Ti, V, Nb, Ta, Mo or W, the gap in r²SCAN is typically 0 to 15% below the measured edge of absorption, by our tests."], "structure": {"cell": {"a": 5.81, "c": 14.192}, "sites": [["Ba", "2a", 0, 0, 0], ["Ba", "2b", "1/3", "2/3", 0.1476], ["Ba", "2b", "1/3", "2/3", 0.8382], ["Zn", "2a", 0, 0, 0.2413], ["Ti", "2b", "1/3", "2/3", 0.6022], ["W", "2b", "1/3", "2/3", 0.4017], ["O", "6c", 0.1717, 0.8283, 0.662], ["O", "6c", 0.1741, 0.8259, 0.3329], ["O", "6c", 0.4823, 0.5177, 0.4925]], "relaxed_in": "r²SCAN", "before_relaxation": {"source": "a calculated one from the Materials Project", "space_group": "P6_3mc", "cell": {"a": 5.882, "c": 14.448}, "sites": [["Ba", "2a", 0, 0, 0], ["Ba", "2b", "1/3", "2/3", 0.1494], ["Ba", "2b", "1/3", "2/3", 0.8392], ["Zn", "2a", 0, 0, 0.2424], ["Ti", "2b", "1/3", "2/3", 0.6033], ["W", "2b", "1/3", "2/3", 0.4039], ["O", "6c", 0.1717, 0.8283, 0.6607], ["O", "6c", 0.1732, 0.8268, 0.3328], ["O", "6c", 0.4833, 0.5167, 0.4925]]}}, "values": {"formation_energy_eV_per_atom": -2.93, "energy_above_hull_meV_per_atom": 9, "cohesive_energy_eV_per_atom": 5.98, "band_gap_eV": 3.37, "gap_is_direct": true, "least_direct_gap_eV": 3.37, "density_g_per_cm3": 6.83, "volume_Å3_per_atom": 13.83, "magnetic_order": "none", "formation_energy_with_spin_orbit_eV_per_atom": -2.927, "band_gap_with_spin_orbit_eV": 3.28, "least_direct_gap_with_spin_orbit_eV": 3.28, "dimensions_of_bonding": 3, "is_polar": true, "nearest_neighbours_Å": {"Ti–O": 1.84, "W–O": 1.88, "Zn–O": 2.06, "Ba–O": 2.87}, "neighbours": {"Ba1 and Ba3": "12 O at 2.87 to 2.98 Å", "Ba2": "12 O (3 at 2.88, 6 at 2.91 and 3 at 3.08 Å) [BaO₁₂ cuboctahedron]", "Zn": "6 O (3 at 2.06 and 3 at 2.18 Å) [ZnO₆ octahedron]", "Ti": "6 O (3 at 1.84 and 3 at 2.16 Å) [TiO₆ octahedron, uneven bonds, angles 74 to 100°]", "W": "6 O (3 at 1.88 and 3 at 1.98 Å) [WO₆ octahedron, angles 82 to 95°]", "O1": "1 Ti at 1.84 Å, 1 Zn at 2.06 Å (Ti–O–Zn 174°) and 4 Ba (1 at 2.88, 2 at 2.91 and 1 at 2.98 Å)", "O2": "1 W at 1.88 Å, 1 Zn at 2.18 Å (W–O–Zn 175°) and 4 Ba (2 at 2.91, 1 at 2.95 and 1 at 3.08 Å)", "O3": "1 W at 1.98 Å, 1 Ti at 2.16 Å (W–O–Ti 87°) and 4 Ba (1 at 2.87, 1 at 2.88 and 2 at 2.91 Å)"}, "shortest_distances_of_other_pairs_Å": {"Ti–W": 2.85, "Ba–Ti": 3.35, "Ba–Zn": 3.42, "Ba–W": 3.47, "Zn–Ti": 3.89, "Ba–Ba": 3.95}, "lowest_mixture_of_other_formulas": [{"formula": "Ba2ZnWO6", "space_group": "Fm-3m", "share_of_atoms": 0.667, "formation_energy_eV_per_atom": -2.705, "structure_is_from": "the Materials Project"}, {"formula": "BaTiO3", "space_group": "R3m", "share_of_atoms": 0.333, "formation_energy_eV_per_atom": -3.408, "structure_is_from": "the Materials Project"}], "energy_above_that_mixture_meV_per_atom": 9}, "notes_on_the_results": {"notes": ["Through its 12 O, Ba1 shares faces with 6 Ba, 2 Zn, 3 Ti and 3 W, and corners with 12 Ba. Through its 12 O, Ba2 shares faces with 7 Ba, 3 Zn, 3 Ti and 1 W, and corners with 9 Ba and 3 W. Through its 12 O, Ba3 shares faces with 7 Ba, 3 Zn, 1 Ti and 3 W, and corners with 9 Ba and 3 Ti. Through its 6 O, Zn shares faces with 8 Ba, and corners with 3 Ti and 3 W. Through its 6 O, Ti shares faces with 7 Ba and 1 W, and corners with 3 Ba and 3 Zn. Through its 6 O, W shares faces with 7 Ba and 1 Ti, and corners with 3 Ba and 3 Zn.", "The formation energy is relative to bcc Ba, hcp Zn, ω-Ti (lower in r²SCAN than its usual form), bcc W and O₂ molecules.", "No moments survive from a start with parallel spins.", "The band gap is direct, at Γ."]}, "run_times": {"relaxation_and_ground_state": ["The learned potential PET-MAD, first guess at the structure, which DFT may not use (30 atoms): 17 s on 4 vCPUs (AMD EPYC).", "r²SCAN single point, 3 runs (30 atoms): from 22 s (32 k-points) to 53 s (32 k-points, spin-polarised) on 4 vCPUs, summing to 1.8 min.", "r²SCAN relaxation (30 atoms, 32 k-points, 6 steps): 29 s on 4 vCPUs (Intel Xeon 6975P-C).", "r²SCAN single point with band energies (30 atoms, 32 k-points, bands at 40 k-points): 3 s on one H100 GPU.", "r²SCAN single point with band energies (30 atoms, 32 k-points, bands at 3 k-points): 29 s on 4 vCPUs (Intel Xeon 6975P-C).", "r²SCAN+SOC single point with band energies (30 atoms, 32 k-points, bands at 6 k-points): 30 s on 16 vCPUs (AMD EPYC).", "Together these used 20 vCPU-minutes and 3 s of an H100."]}}